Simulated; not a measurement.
{"title": "Oxidant's insertion, on α-cristobalite SiO₂(101) with 4.9 single silanols per nm²: first AlMe₂Cl monomer binds at O–H and loses Me as CH₄; and in this step O₃ enters the grafted atom's bond to Me", "sort": "oxidant's insertion", "process": "Steps of this sort occur in a co-reactant's half-cycle of atomic layer deposition. These molecules and this surface are one of many combinations that were calculated for comparison, and need not be a working process.", "equation": "O–AlMeCl* + O₃ → O–AlCl(OOOMe)*", "notation": "A star marks what is bound to the surface. The atoms before a grafted atom count the surface's hydrogens that its ligands have taken, and it may be bonded to more. Me is methyl.", "surface": "α-cristobalite SiO₂(101) with 4.9 single silanols per nm², carrying the product of O–H* + AlMe₂Cl → O–AlMeCl* + CH₄. Its Al atom is bonded to one O and one OH of the face's own", "molecules": ["AlMe₂Cl, chlorodimethylaluminium (DMAC)", "O₃, ozone"], "series": [{"series": "on several surfaces: first AlMe₂Cl monomer binds at X–H and loses Me as CH₄; and in this step O₃ enters the grafted atom's bond to Me", "what_changes": "the surface", "here": "α-cristobalite SiO₂(101) with 4.9 single silanols per nm²"}, {"series": "on α-cristobalite SiO₂(101) with 4.9 single silanols per nm²: first a precursor of Al binds at O–H and loses Me as CH₄; and in this step O₃ enters the grafted atom's bond to Me", "what_changes": "the rest of the precursor", "here": "AlMe₂Cl monomer"}], "method": {"slab": "The slab was cut from the bulk crystal, with two sheets of tetrahedra. Its lowest layers are held at the bulk's places, and their cut bonds are capped with H. Its top was annealed with the learned potential PET-MAD-S 1.6, and r²SCAN+rVV10 then chose among several forms. The cell has r²SCAN+rVV10's own lattice constants. For this record DFT relaxed all but the 40 held atoms of the slab's 117 (AlSi₃₂CH₁₈O₆₄Cl), in a periodic cell of 12.86 by 12.86 Å at 99° (1.63 nm²) that is 25 Å high.", "dft": "Plane-wave PAW DFT in our DFT code, with a cutoff of 540 eV (around which the plane waves fade out), the Γ point alone, Gaussian smearing of 0.01 eV and a dipole correction. Each gas is one molecule in a box, at the same cutoff. Structures were converged on r²SCAN+rVV10's own forces, to 0.03 eV/Å unless a doubt says otherwise, by our optimiser, in which a learned potential only chooses the next point. Each energy is then a single point with a search for lower electronic states, magnetic ones included. The values in HSE06-D3(BJ), rev-vdW-DF2, RPBE and ωB97M-V are such single points on r²SCAN+rVV10's structures, and not those methods' own minima or saddles. RPBE has no dispersion term, so can put a state that dispersion binds, as it does a large adsorbed molecule, far too high.", "search": "Paths were searched with the potential PET-MAD (PET-MAD-S 1.6, learned from r²SCAN without spin), with D3(BJ) added. From 1 choice of reacting atoms it relaxed 324 poses with the bonds half made, tried to climb from 8 of them to saddles, and drove the bonds from 30 other starts, and found 37 paths, repeats included. A second learned potential made 115 further searches for saddles and relaxed 200 poses of the adsorbed gas. One of the lowest paths was then tried in DFT. A path, or another reaction altogether, may exist.", "zero_point_terms": "They are harmonic, from the vibrations of 12 atoms at and around the reacting bonds, with all the others held. Each is for r²SCAN+rVV10's own states, and needn't suit a method whose value is between others."}, "known_errors": ["This sort of step hasn't been checked against measurements. Where 17 of our saddles' energies from the gas were set against experiments, mostly for small molecules on silicon and metals, r²SCAN+rVV10 was off by 0.38 eV on average (70% of their mean size), and too low in 16. On the same structures the error was 0.30 eV (55%) in rev-vdW-DF2, 0.28 eV (51%) in RPBE.", "In 97 random steps of this kind, searched with one potential, a second search with twice the tries found a path more than 0.1 eV lower, or one with no barrier, in 16, where barriers averaged 0.9 eV. Three slower ones hadn't ended, and neither search can find a mechanism that wasn't among its routes.", "On our structures, mostly of non-metals, VASP's single points repeated 133 of r²SCAN+rVV10's barriers to 0.008 eV on average (1% of their mean size), and 159 reaction energies to 0.012 eV (1%). A finer k-mesh moved such values by under 0.01 eV on average (under 1%), and by 0.17 eV at most.", "Energies are electronic ones, extrapolated to no smearing, with no zero-point, thermal or entropy terms and no spin–orbit coupling. They hold for this slab and coverage, and the slab's size wasn't varied for this case."], "doubts": ["Ozone is partly a diradical, which one determinant describes poorly, so its barriers are less sure than the others'.", "Some of these results are doubtful; see the notes after them."], "reacting_bonds": {"where_the_product's_search_began": "with an end oxygen going to each atom", "bonds_to_form": ["Al112–O118", "C113–O120"], "bonds_to_break": ["Al112–C113"]}, "outcome": "No path for this step was found, so the barrier is unknown. One search ended thus: “The search hadn't ended after 540 DFT calculations.” The product is the lowest that a separate search with the potential found, relaxed by DFT.", "values": [{"quantity": "barrier", "definition": "No path was found.", "eV": null}, {"quantity": "adsorption energy", "definition": "The energy of the adsorbed complex less that of the reactants apart. It's negative where the gas binds, before it reacts. Only places near the reacting sites were searched.", "eV": {"r²SCAN+rVV10": -0.32, "HSE06-D3(BJ)": -0.21, "rev-vdW-DF2": -0.24, "RPBE": 0.13}, "agreement": "The slab's 3 methods with dispersion agree on the sign, and span 0.11 eV, or 34% of r²SCAN+rVV10's value. RPBE, without dispersion, has the opposite sign to r²SCAN+rVV10.", "zero_point_term_to_add_eV": {"r²SCAN+rVV10": 0.03}}, {"quantity": "reaction energy", "definition": "The energy of the surface after the step less that of the reactants apart. It's negative where the step releases energy.", "eV": {"r²SCAN+rVV10": -3.53, "HSE06-D3(BJ)": -3.45, "rev-vdW-DF2": -3.2, "RPBE": -2.54, "ωB97M-V": -3.7}, "agreement": "The slab's 4 methods with dispersion agree on the sign, and span 0.50 eV, or 14% of r²SCAN+rVV10's value. RPBE, without dispersion, has the same sign as r²SCAN+rVV10.", "zero_point_term_to_add_eV": {"r²SCAN+rVV10": 0.18}}], "states": {"about": "All of these are r²SCAN+rVV10's, unless a key names another method. An atom's number is its place in the cell, and a bonded neighbour is any atom within about 1.3 times the sum of the covalent radii, which at a saddle can be a mere contact. Energies count from the surface before the step, with any arriving gas far away. Stiff vibrations are the harmonic ones above 1300 cm⁻¹, of the atoms around the reacting bonds alone. Atoms' moments are Hirshfeld's. A slab's gap and edges are those of the whole thin slab at its k-points, surface states and underside included, so they aren't the material's own. Where a molecule has no bound empty level, its LUMO is a state of its box. The dipole is the whole cell's, and is positive where its positive end is on top.", "in_order": [{"state": "the surface before the step", "is": "a minimum", "lengths_Å": {"Al112–C113": 1.93}, "stiff_vibrations_per_cm": [1447, 1450, 3017, 3090, 3092, 3548], "bonded_neighbours_Å": {"Al112": "O98 1.73, O105 1.96, C113 1.93, Cl117 2.16", "C113": "H114 1.09, H116 1.09, H115 1.09, Al112 1.93"}, "bader_charges_e": {"Al112": 2.5, "C113": -0.75}, "gap_eV": {"r²SCAN+rVV10": 5.53, "HSE06-D3(BJ)": 6.41}, "band_edges_from_the_vacuum_eV": {"r²SCAN+rVV10": {"highest_filled": -7.33, "lowest_empty": -1.79}, "HSE06-D3(BJ)": {"highest_filled": -7.99, "lowest_empty": -1.58}}, "dipole_e_Å": -0.28}, {"state": "the arriving gas", "is": "a molecule of O₃", "bonded_neighbours_Å": {"O118": "O119 1.27", "O120": "O119 1.27"}, "bader_charges_e": {"O118": -0.1, "O120": -0.1}, "moments_muB": {"molecule": 0.0, "O118": 0.34, "O120": -0.34}, "homo_lumo_gap_eV": {"r²SCAN+rVV10": 2.37, "HSE06-D3(BJ)": 4.42}}, {"state": "the adsorbed complex", "is": "a minimum off the path, the lowest that was found with the gas whole, which may lie at another site", "energy_eV": -0.32, "lengths_Å": {"O118–H104": 2.02, "O120–Al112": 3.43}, "stiff_vibrations_per_cm": [1444, 1448, 3012, 3090, 3093, 3526], "bonded_neighbours_Å": {"H104": "O100 0.97", "Al112": "O98 1.74, O105 1.96, C113 1.93, Cl117 2.15", "O118": "O119 1.28", "O120": "O119 1.26"}, "bader_charges_e": {"H104": 0.64, "Al112": 2.5, "O118": -0.14, "O120": -0.09, "sum over the atoms from the gas": -0.02}, "moments_muB": {"cell": 0.0, "O118": 0.31, "O120": -0.31}, "gap_eV": {"r²SCAN+rVV10": 1.12, "HSE06-D3(BJ)": 2.72}, "dipole_e_Å": -0.25}, {"state": "the surface after the step", "is": "a minimum", "energy_eV": -3.53, "lengths_Å": {"Al112–O118": 1.78, "C113–O120": 1.43, "Al112–C113": 4.35}, "stiff_vibrations_per_cm": [1454, 1465, 1495, 3041, 3137, 3141, 3151], "bonded_neighbours_Å": {"Al112": "O98 1.71, O118 1.78, O105 1.89, Cl117 2.12", "C113": "H116 1.09, H114 1.09, H115 1.09, O120 1.43", "O118": "O119 1.46, Al112 1.78", "O120": "C113 1.43, O119 1.44"}, "bader_charges_e": {"Al112": 2.56, "C113": 0.48, "O118": -0.78, "O120": -0.61, "sum over the atoms from the gas": -1.48}, "gap_eV": {"r²SCAN+rVV10": 4.97, "HSE06-D3(BJ)": 6.75}, "band_edges_from_the_vacuum_eV": {"r²SCAN+rVV10": {"highest_filled": -7.25, "lowest_empty": -2.28}, "HSE06-D3(BJ)": {"highest_filled": -8.3, "lowest_empty": -1.56}}, "dipole_e_Å": -0.18}]}, "structures": {"about": "Positions in Å of the reacting groups and the atoms that hold them, with the vacuum along +z. The slab is periodic in its plane, so two bonded atoms may be printed a cell apart. The minima and saddles are r²SCAN+rVV10's.", "the surface before the step": "O98 1.63 11.29 13.84; O105 4.58 11.38 14.03; Al112 2.89 11.38 15.02; C113 3.11 9.88 16.21; H114 3.99 9.98 16.86; H115 3.21 8.93 15.67; H116 2.25 9.78 16.87; Cl117 2.99 13.36 15.86", "the surface after the step": "O98 1.73 11.19 13.81; O105 4.68 11.67 14.18; Al112 2.98 11.36 14.96; C113 6.31 9.02 16.50; H114 6.45 9.07 17.58; H115 7.27 9.00 15.98; H116 5.71 8.17 16.20; Cl117 2.61 13.04 16.20; O118 3.42 9.79 15.67; O119 4.38 10.33 16.63; O120 5.70 10.24 16.06"}, "notes_on_the_results": {"doubts": ["One of the potential's lowest adsorbed complexes reacted as DFT relaxed it, by this step or another, so there may be a way with no barrier, or a deeper well before the saddle."]}, "run_times": ["search for the lowest product with the learned potential PET-MAD and D3(BJ), 2 runs (120 to 122 atoms): 545 to 729 s each on 16 vCPUs (AMD EPYC).", "first guesses at the step's saddles with the learned potential PET-MAD and D3(BJ), 3 runs (120 to 122 atoms): 319 to 631 s each on 16 vCPUs (AMD EPYC, Intel Xeon).", "relaxations with a learned potential, and not DFT, 4 runs (117 to 120 atoms): 31 to 44 s each on one shared H100.", "checks of the proposed structures with the learned potential PET-MAD and D3(BJ), 4 runs (120 to 122 atoms): 22 to 206 s each on 8 vCPUs (AMD EPYC, Intel Xeon).", "r²SCAN+rVV10 relaxation in our DFT code, with the learned potential PET-MAD choosing the steps, 15 runs (112 to 120 atoms): 32 to 1,028 s each on 16 vCPUs (AMD EPYC, Intel Xeon).", "r²SCAN+rVV10 single point in our DFT code, with a search for lower electronic states, 15 runs (112 to 120 atoms): 43 to 488 s each on 16 vCPUs (AMD EPYC, Intel Xeon).", "r²SCAN+rVV10 relaxation of a molecule in our DFT code, with the learned potential PET-MAD choosing the steps, 3 runs (3 to 10 atoms): 18 to 55 s each on 8 vCPUs (AMD EPYC).", "r²SCAN+rVV10 single point of a molecule in our DFT code, with a search for lower electronic states, 3 runs (3 to 10 atoms): 26 to 55 s each on 8 vCPUs (AMD EPYC).", "search for the step's paths with the learned potential PET-MAD and D3(BJ), 2 runs (120 atoms): 4,300 to 5,849 s each on 16 vCPUs (AMD EPYC, Intel Xeon).", "searches for saddles and their ends with a learned potential, and not DFT, 5 runs (120 atoms): 10 to 505 s each on one shared H100.", "turning groups about their bonds, with no energies, 2 runs: 3 s each on 4 vCPUs (AMD EPYC).", "r²SCAN+rVV10 search for saddles and their ends in our DFT code, with the learned potential PET-MAD choosing the steps, 2 runs (120 atoms): 17,102 to 23,893 s each on 16 vCPUs (AMD EPYC, Intel Xeon).", "rev-vdW-DF2 single point of a molecule in our DFT code, with a search for lower electronic states (3 atoms): 19 s on 8 vCPUs (AMD EPYC).", "RPBE single point of a molecule in our DFT code, with a search for lower electronic states (3 atoms): 10 s on 8 vCPUs (AMD EPYC).", "HSE06-D3(BJ) single point of a molecule in our DFT code, with a search for lower electronic states (3 atoms): 12 s on 8 vCPUs (AMD EPYC).", "ωB97M-V single point of a molecule in our DFT code, with a search for lower electronic states (3 atoms): 31 s on 8 vCPUs (AMD EPYC).", "rev-vdW-DF2 single point in our DFT code, with a search for lower electronic states, 4 runs (117 to 120 atoms): 38 to 191 s each on 16 vCPUs (AMD EPYC, Intel Xeon).", "RPBE single point in our DFT code, with a search for lower electronic states, 4 runs (117 to 120 atoms): 29 to 114 s each on 16 vCPUs (AMD EPYC, Intel Xeon).", "HSE06-D3(BJ) single point in our DFT code, with a search for lower electronic states (117 atoms): 19 s on one H200.", "ωB97M-V single point in our DFT code, with a search for lower electronic states (117 atoms): 27 s on one H200.", "HSE06-D3(BJ) single point in our DFT code, with a search for lower electronic states, 3 runs (120 atoms): 15 to 18 s each on one H100.", "ωB97M-V single point in our DFT code, with a search for lower electronic states (120 atoms): 36 s on one H100.", "r²SCAN+rVV10 force constants by finite differences in our DFT code, 4 runs (117 to 120 atoms): 661 to 6,704 s each on 16 vCPUs (Intel Xeon).", "r²SCAN+rVV10 force constants by finite differences in our DFT code (3 atoms): 103 s on 8 vCPUs (AMD EPYC)."]}